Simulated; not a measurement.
{"series": "H₂ through sheets with a ten-atom hole (two fused rings) whose 8 rim atoms each carry one H", "what_changes": "the sheet", "about": "These values are gathered from the members' own records, and the series may have further members that aren't given here. A pair of members is compared in the methods that have both. The methods disagree on it if two put it in opposite orders, each by more than any stated margin, and it's otherwise too close to tell if one is within that margin. Signs are counted likewise. A percentage is null where the mean size is within the margin. Agreement between methods doesn't show that they're right.", "quantities": [{"quantity": "the highest saddle on the lowest way through that was found, over the free gas and the empty sheet (negative where it's no barrier to a molecule that comes from the gas), in eV", "methods_and_checks": ["Plane-wave PAW DFT in VASP 6.6.1, on a neutral, free-standing sheet. r²SCAN+rVV10 (in TaS₂ and NbS₂, rev-vdW-DF2) relaxed the minima and paths, which the learned potential PET-MAD-S 1.6 proposed, and the other functionals are single points at its structures. Energies are static, with no zero-point terms. This kind missed four of its five marks against measurements, in r²SCAN+rVV10, one of them only for want of two rates. The barriers out of bilayer silica's cage for Ar, Kr and Xe are 1% under, 11% over and 22% over those that we infer from release temperatures on Ru (Zhong et al., Adv. Funct. Mater. 29, 1806583), so their rise from Ar to Xe is 57% too steep. Ten wells on graphene are 19% deeper in all than values scaled from graphite's, and neon's twice as deep. Three wells' heights are within 4%. Of twelve measured limits on rates through perfect sheets, ten are met, and for two we have no rate. We found no measured barrier for a known vacancy, boundary or hole, so those are unchecked. The search can miss a lower path or minimum. Eight random cases were searched again, harder and from another seed: seven gave the same within 2 meV, and one a top 16% higher. In cells 1.8 times as large, three cases on graphene and h-BN had tops and wells within 7%. The other functionals are at the main one's lattice constant, so part of their spread is strain. In graphene and h-BN, RPBE gains about 0.8 eV for each Å by which the sheet's bonds lengthen in all, which can be most of a low barrier, and rev-vdW-DF2 a third of that. On the chalcogenides that turns the relaxations' noise into up to 0.01 eV, or all of helium's well. "], "members": [{"member": "graphene", "note": "At the top the sheet's bonds are 0.17 Å longer in all than when it is empty. By a fit across our cases, that alone lowers RPBE+D3(0)'s value by about 0.1 eV, as the sheet isn't at its own lattice constant, so the spread here isn't that of the fully relaxed methods.", "r²SCAN+rVV10": 0.064, "HSE06+D3(BJ)": 0.074, "rev-vdW-DF2": 0.03, "RPBE+D3(0)": -0.099}, {"member": "monolayer h-BN", "note": "At the top the sheet's bonds are 0.15 Å longer in all than when it is empty. By a fit across our cases, that alone lowers RPBE+D3(0)'s value by about 0.1 eV, as the sheet isn't at its own lattice constant, so the spread here isn't that of the fully relaxed methods.", "r²SCAN+rVV10": 0.056, "HSE06+D3(BJ)": 0.063, "rev-vdW-DF2": 0.031, "RPBE+D3(0)": -0.062}], "agreement": {"margin": 0.05, "all methods": {"on_each_member's_sign": {"agree": 0, "disagree": 2}, "on_each_pair's_order": {"agree": 0, "disagree": 0, "too_close_to_tell": 1}}, "HSE06+D3(BJ) against r²SCAN+rVV10": {"on_each_member's_sign": {"agree": 2, "disagree": 0}, "on_each_pair's_order": {"agree": 0, "disagree": 0, "too_close_to_tell": 1}, "mean_difference": 0.0085, "mean_absolute_difference_as_percent_of_the_mean_size": 14.2, "mean_absolute_difference_in_changes_between_members_as_percent_of_their_mean_size": null}, "rev-vdW-DF2 against r²SCAN+rVV10": {"on_each_member's_sign": {"agree": 0, "disagree": 0, "too_close_to_tell": 2}, "on_each_pair's_order": {"agree": 0, "disagree": 0, "too_close_to_tell": 1}, "mean_difference": -0.0295, "mean_absolute_difference_as_percent_of_the_mean_size": 49.2, "mean_absolute_difference_in_changes_between_members_as_percent_of_their_mean_size": null}, "RPBE+D3(0) against r²SCAN+rVV10": {"on_each_member's_sign": {"agree": 0, "disagree": 2}, "on_each_pair's_order": {"agree": 0, "disagree": 0, "too_close_to_tell": 1}, "mean_difference": -0.141, "mean_absolute_difference_as_percent_of_the_mean_size": 234.2, "mean_absolute_difference_in_changes_between_members_as_percent_of_their_mean_size": null}}}, {"quantity": "the lowest unbonded minimum that was found at the opening before any hump of the way through, from above, over the free gas and the empty sheet (negative where it binds), in eV", "methods_and_checks": ["Plane-wave PAW DFT in VASP 6.6.1, on a neutral, free-standing sheet. r²SCAN+rVV10 (in TaS₂ and NbS₂, rev-vdW-DF2) relaxed the minima and paths, which the learned potential PET-MAD-S 1.6 proposed, and the other functionals are single points at its structures. Energies are static, with no zero-point terms. This kind missed four of its five marks against measurements, in r²SCAN+rVV10, one of them only for want of two rates. The barriers out of bilayer silica's cage for Ar, Kr and Xe are 1% under, 11% over and 22% over those that we infer from release temperatures on Ru (Zhong et al., Adv. Funct. Mater. 29, 1806583), so their rise from Ar to Xe is 57% too steep. Ten wells on graphene are 19% deeper in all than values scaled from graphite's, and neon's twice as deep. Three wells' heights are within 4%. Of twelve measured limits on rates through perfect sheets, ten are met, and for two we have no rate. We found no measured barrier for a known vacancy, boundary or hole, so those are unchecked. The search can miss a lower path or minimum. Eight random cases were searched again, harder and from another seed: seven gave the same within 2 meV, and one a top 16% higher. In cells 1.8 times as large, three cases on graphene and h-BN had tops and wells within 7%. The other functionals are at the main one's lattice constant, so part of their spread is strain. In graphene and h-BN, RPBE gains about 0.8 eV for each Å by which the sheet's bonds lengthen in all, which can be most of a low barrier, and rev-vdW-DF2 a third of that. On the chalcogenides that turns the relaxations' noise into up to 0.01 eV, or all of helium's well. "], "members": [{"member": "graphene", "r²SCAN+rVV10": -0.053, "HSE06+D3(BJ)": -0.073, "rev-vdW-DF2": -0.061, "RPBE+D3(0)": -0.086}, {"member": "monolayer h-BN", "r²SCAN+rVV10": -0.057, "HSE06+D3(BJ)": -0.063, "rev-vdW-DF2": -0.069, "RPBE+D3(0)": -0.104}], "agreement": {"margin": 0.02, "all methods": {"on_each_member's_sign": {"agree": 2, "disagree": 0}, "on_each_pair's_order": {"agree": 0, "disagree": 0, "too_close_to_tell": 1}}, "HSE06+D3(BJ) against r²SCAN+rVV10": {"on_each_member's_sign": {"agree": 2, "disagree": 0}, "on_each_pair's_order": {"agree": 0, "disagree": 0, "too_close_to_tell": 1}, "mean_difference": -0.013, "mean_absolute_difference_as_percent_of_the_mean_size": 23.6, "mean_absolute_difference_in_changes_between_members_as_percent_of_their_mean_size": null}, "rev-vdW-DF2 against r²SCAN+rVV10": {"on_each_member's_sign": {"agree": 2, "disagree": 0}, "on_each_pair's_order": {"agree": 0, "disagree": 0, "too_close_to_tell": 1}, "mean_difference": -0.01, "mean_absolute_difference_as_percent_of_the_mean_size": 18.2, "mean_absolute_difference_in_changes_between_members_as_percent_of_their_mean_size": null}, "RPBE+D3(0) against r²SCAN+rVV10": {"on_each_member's_sign": {"agree": 2, "disagree": 0}, "on_each_pair's_order": {"agree": 0, "disagree": 0, "too_close_to_tell": 1}, "mean_difference": -0.04, "mean_absolute_difference_as_percent_of_the_mean_size": 72.7, "mean_absolute_difference_in_changes_between_members_as_percent_of_their_mean_size": null}}}]}